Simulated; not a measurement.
{"film": "CoSi", "face": "CoSi(100)", "precursor": "CoH(PF3)4", "co_reactants": ["SiH3Cl"], "about": "A calculated cycle of thermal atomic layer deposition (ALD), in growth on one face of the film itself, so it says nothing of nucleation on another material. Its values are calculated, and use a measurement only where they say so. The precursor and the process may never have been tried, and volatility wasn't calculated. * marks an adsorbed species, (g) a gas and (s) a solid. Formulas show which atoms are joined, and no multiple bonds.", "caveat": "In rev-vdW-DF2's tests of this slab with Cl, CO and an adatom, a finer k-mesh than the energies' moved an energy of adsorption by up to 0.008 eV (0.5%), a wider cell (where the site was the same) by 0.005 eV (0.3%), and more held layers by 0.01 eV (0.7%), where the percentages are of those energies' mean size. The clean slab has no moment in rev-vdW-DF2, but r²SCAN+rVV10 has a magnetic state that is 20 meV an atom lower, which isn't used.", "series": ["Thermal ALD on CoSi(100) with SiH3Cl, in which the metal's precursor changes", "Thermal ALD on CoSi(100) from CoH(PF3)4, in which the co-reactant changes", "Thermal ALD from CoH(PF3)4 and SiH3Cl, in which the film or its face changes"], "conditions": "CoH(PF3)4 at 10 Pa for 2 s, then SiH3Cl at 100 Pa for 10 s, each followed by 5 s in vacuum.", "method": {"slab": "The slab was cut from the crystal at rev-vdW-DF2's lattice (a = 4.419 Å), and is 7.5 Å thick, with its lowest 50% of atoms held and Co and Si outermost. In rev-vdW-DF2 it had the lowest surface energy, by only 1 to 3%, of 29 endings of 6 low-index faces that aren't polar, each in its smallest cell, at chemical potentials midway between those of the film's equilibria with its two neighbouring solids.", "dft": "Plane-wave PAW DFT in our DFT code. Each adsorbed fragment and each step was calculated alone on a slab about 11 to 14 Å wide. Learned potentials proposed poses and paths, and rev-vdW-DF2 gave the structures and the adsorbates' harmonic vibrations. r²SCAN+rVV10, optB88-vdW and RPBE are single points on those. optB88-vdW is close kin to rev-vdW-DF2, so their agreement shows little. RPBE has no dispersion, and can leave a molecule unbound on those structures, which acts as a false barrier to its landing, so its kinetics means little for bulky precursors. r²SCAN+rVV10 would make this slab a magnet, so for states with a moment it ran without spin, and rev-vdW-DF2's change with spin was added. ", "network": "The steps were listed by rule: the loss of each ligand, the scissions of small fragments, chosen transfers of H and of ligands, and the ways to volatile products. A step outside that list may be faster. A metal complex or silane that any of our cycles doses is taken only in the pose in which it lands, even where a step makes it on the face. Some have a form that is lower by 0.2 to about 2 eV, so such a step can be far too slow.", "rates": "Harmonic transition-state theory, on the adsorbates' own modes less a saddle's lowest, with those under 50 cm⁻¹ raised to that, and ideal gases with their full entropy. There's no tunnelling, and equivalent paths count once. Diffusion and a molecule's landing in its adsorbed state are assumed to have no barrier. An atom joins or leaves a solid, with no barrier, as a bare adatom. On a flat face a lone one usually lies well above the solid, so the last ligand may leave more easily at a real step or island. A metal atom can also do so with one of the face's O, as at a kink, and in a further run with one halogen. Either can give etching, which may or may not be real. Where DFT's layers of a compound film's own elements, or of Al or Zn, gather into islands, atoms also pass straight between those and the solids, which can speed etching as well as growth, though a step's values are a lone adatom's. Other atoms first have to leave theirs.", "simulation": "Our own mean-field rate equations, with 15 sites a nm² and nothing fitted to measurements, ran from the clean face for up to 100 cycles. Residues can go on building up for thousands, so even a growth that isn't marked as still changing may later fall, or stop. By-products never return, one with a metal, Si or B but no C or H leaves no faster than its vapour pressure in that functional allows (where it isn't also a reactant, and the calculated solids and 100 Pa of O2 can make it up; RPBE's is often many powers of ten above the others', and can give false etching), and the face keeps its structure. In a cycle, residues stay on top and block the face, and a solid that their chemical potentials favour is only noted. The precursor was also run by itself, on the steps that all its cycles on this face share, and once more with its metal's carbides, nitrides, oxides and phosphides free to grow and one atomic layer of the film within reach. Any carbon of its own can also become graphite, with no barrier, in a third such run, and in no other. In those three its own O, and its N except on a nitride, are crowded as its other fragments are. No other solid has a surface of its own, so the model can miss the growth of an oxide that ends a real window. The cycles ended sooner only where they repeated exactly, or were very slow to integrate. Any others are marked as still changing if their deposit varied by over 5% plus 0.005 atoms a nm² in the last 30, unless they swing. A swing's mean can depend on the time steps. The metal and each calculated compound of the film's two elements can grow, with no barrier to nucleation or to mixing, though a bare metal atom reaches a compound only through its pure solid, and one atomic layer of the earlier film can react in each cycle, or in the whole of a reactant's run by itself. Many windows rest on that depth. Si or B that nothing takes up stays adsorbed, so its dose limits itself by assumption. Bare foreign adatoms that are under 1e-20 a site name no solid, unless the face also holds islands of them, or bare carbon chains.", "crowding": "A fragment's binding weakens as in DFT's layers of it, or of one with the same two or more atoms other than H, and steeply beyond the densest, which a small cell can make too sharp for a large ligand. Any other, and NH3, is raised by the layer's spreading pressure times its van der Waals footprint, and if it's volatile by at most its binding. Any attraction in DFT's layers is left out, unless single atoms gather into islands. A gas with a calculated vapour pressure counts as volatile above 1e-4 Pa, a sharp switch that can itself start or stop the growth. Only this cycle's own layers lend their curves, so another cycle on this face may crowd the same fragment differently. A molecule that may lie on top of the layer takes almost no room, so one that evaporates slowly can pile up past a layer. A metal complex's saddle is raised as its reactants are, and any other by the mean of its two sides. There are no hydrogen bonds between unlike species, so NH3 and H2O are hindered too much. In 5678 of our rev-vdW-DF2 calculations of a fragment or a saddle in a layer of another, made after this rule was chosen, the mean rise was 0.52 eV, and 0.80 eV by this rule, whose mean error was 0.50 eV (77% of the rises' mean size). 40% of those layers were of O, CO, Cl or F, and 75% on pure metals. A full layer can jam, since a step's products need their whole size in it, which can give a false lack of growth. Growth can be very sensitive to those sizes: making one residue 7% smaller cut one cycle's a hundredfold, and giving fragments that differ only in H their own sizes, in place of one, moved some onsets by over 200 K, in several functionals alike. The model also assumes that H crowds only H, that bare metal atoms crowd only each other, that a co-reactant's own O, N, halogen, Si, B, Al or Zn species crowd only each other (but for O beside a halide or oxide precursor), and that all the rest crowd each other. In DFT's layers those groups do crowd each other. The assumption stands in for a real layer's defects and for reactions on top of it, so the groups' amounts can add up to more than a real face holds. One further run has a single group."}, "checks_against_measurements": ["This model missed our pass mark against published processes (70% of each outcome right, and temperatures within 50 K, better than guessing their median and 75% in order). So did an earlier version, whose cases guided its changes. It ran at its own doses, on flat faces, and is fitted to no case, but wasn't built blind to any. Growth counted, self-limited or not, at any temperature that the paper tried, unless one foreign solid stayed favoured. The figures are rev-vdW-DF2's. Its new cases are too few for a pass. Of 6 processes that grew the metal, it grew it in 3, but all of those are just old cases with one more dose. In 6 that grew an oxide or a nitride, it grew no metal, but nothing else either. For 7 precursors, its temperatures of decomposition were a mean 219 K from the published ones (42% of the absolute temperature; +162 K with its sign), or 120 K (23%; +40 K) if their carbon can become graphite, against 85 K for guessing their median. Many of the published ones are only upper bounds, and one is disputed. On the old cases, which are no test of the changes, it grew the metal in 19 of the 24 that did (RPBE in 4, and rev-vdW-DF2 in 2 if every adsorbate crowds every other), and wrongly in 3 of the 11 that didn't. It was off by 78 K (16%; +58 K) in 18 lowest reported temperatures of growth, against 47 K for guessing, and by 267 K (50%; +255 K) in 8 of decomposition, or 126 K (24%; +37 K) with graphite, against 86 K. Temperatures outside 50 to 650 °C count as those ends, and without graphite 9 of the 15 precursors didn't decompose below 650 °C. Most of the processes that grew the metal burn the ligands of Ru, Rh or Ir, and none confirms the model's growth from a chloride, or of a silicide or an aluminide.", "Against the tabulated enthalpies of 26 whole reactions of 12 precursors (halides, carbonyls and RuO₄), for each molecule of precursor, the mean absolute error was 1.57 eV (47% of the mean size) in rev-vdW-DF2, 1.59 (47%) in r²SCAN+rVV10, 1.94 (57%) in optB88-vdW and 1.76 (52%) in RPBE. Every one was too far uphill in every method, so the methods' spread doesn't show this error. VASP repeated three of them in all but RPBE, and was a further 0.05 to 0.36 eV uphill (2% to 13% of the error). In rev-vdW-DF2, 93 differences between them of over 0.3 eV (5.1 on average) were 15% off, and 95% had the right sign. So rev-vdW-DF2 missed our pass mark (0.5 eV and 15%). For 3 that burn two precursors' ligands, the mean absolute error was 5.53 eV (8.9% of the mean size) in rev-vdW-DF2, 4.46 (7.1%) in r²SCAN+rVV10, 5.67 (9.1%) in optB88-vdW and 4.88 (7.8%) in RPBE. So rev-vdW-DF2 missed our pass mark (the same).", "Against 15 barriers of small molecules on Ru, Rh, Ir and NiAl, derived from measurements (three are those of functionals that match molecular beams, one of them RPBE), the mean absolute error was 0.41 eV (46% of the mean size) in rev-vdW-DF2, 0.50 (55%) in r²SCAN+rVV10, 0.35 (39%) in optB88-vdW and 0.16 (18%) in RPBE. On average rev-vdW-DF2 put the 7 from the gas 0.56 eV (77%) too low, the 5 splittings on the surface 0.29 eV (31%) too low and the 3 recombinations 0.28 eV (22%) too high. In rev-vdW-DF2, 29 differences between them of over 0.2 eV (0.87 on average) were 58% off, and 86% had the right sign. So rev-vdW-DF2 missed our pass mark (0.2 eV and 25%, with differences under 50% off and 85% right in sign). RPBE met it. Trends between faces are barely tested. No measured case had a halogen, a precursor or a large ligand, or was on Mo or a silicide.", "Against 9 binding energies of H, O and small molecules on Ru, Rh and Ir, derived from measurements, the mean absolute error was 0.33 eV (29% of the mean size) in rev-vdW-DF2, 0.49 (43%) in r²SCAN+rVV10, 0.33 (29%) in optB88-vdW and 0.29 (25%) in RPBE. In rev-vdW-DF2, all of them were too strong. RPBE's error is mostly that of NH₃ and two alkanes, which it binds too weakly or not at all. In rev-vdW-DF2, 7 differences between them of over 0.2 eV (0.61 on average) were 25% off, and 100% had the right sign. So rev-vdW-DF2 missed our pass mark (0.2 eV and 25%, with differences under 50% off and 85% right in sign). Trends between faces are barely tested. No measured case had a halogen, a precursor or a large ligand, or was on Mo or a compound."], "this_network": {"fragments": 60, "steps": {"with a saddle": 67, "with no saddle on their lowest proposed path": 8, "with an estimated top": 3, "dropped, since a fragment of theirs falls apart by itself": 2}, "layers": 11}, "how_steps_are_given": "Each functional's list is the reaction energy and the barrier (electronic, in eV), and log10 of the rate constant per second at 200, 300 and 400 °C. All are for the bare face, and count from reactants that lie apart, so crowding changes them. A rate is the constant times each reactant's coverage, and a landing's is for one site at its dose's pressure. The bonds and the prefactor are rev-vdW-DF2's, and the prefactor goes with the electronic barrier at 300 °C. The lists of fastest steps rank only scissions, chosen transfers and desorption, and not additions or most other reverse steps, which may be faster.", "cycle": {"simulation": "rev-vdW-DF2's at 400 °C", "outcome": "no growth of CoSi, with solid SiP favoured", "route": "A closed route for one unit of film, which doesn't run at any useful rate. It's pieced together from the commonest steps in any of that simulation's cycles, with a preference for taking up a co-reactant and for ordinary by-products.", "net": {"reaction": "CoH(PF3)4(g) + 3/2 SiH3Cl(g) → CoSi(s) + 1/2 SiHCl3(g) + 4 PF3(g) + 5/2 H2(g)", "electronic energy, and free energy at 200, 300 and 400 °C with each gas at 1 bar, in eV": {"rev-vdW-DF2": [0.62, -2.74, -3.37, -3.99], "r²SCAN+rVV10": [1.56, -1.8, -2.42, -3.04], "optB88-vdW": [0.82, -2.54, -3.17, -3.79], "RPBE": [0.28, -3.08, -3.71, -4.33]}, "agreement": "The functionals agree on the sign at 300 °C, where they differ by up to 1.29 eV, or 41% of its mean size.", "by_other_methods": {"about": "Enthalpy at 298 K, partly from measurement. The gases and the solid's free atoms are in each method, in Gaussians, with rev-vdW-DF2's vibrations. The atoms condense by their elements' measured enthalpies of sublimation (CRC Handbook, 2000), and a compound forms from its elements in rev-vdW-DF2. It has no spin–orbit coupling, whose lowering of a heavy atom would put deposition further downhill. No rate or simulation uses it. Against the tabulated enthalpies of 12 reductions of gaseous halides and oxides by H₂, the mean absolute error was 0.46 eV (20% of the mean size) in ωB97M-V, 0.55 (23%) in ωB97M(2) and 0.35 (15%) in CCSD(T). So ωB97M-V missed our pass mark (0.5 eV and 15%). On the 26 reactions by which the slabs' methods were checked, the mean absolute error was 0.72 eV (21% of the mean size) in ωB97M-V, 0.85 (25%) in ωB97M(2) and 0.32 (9.4%) in CCSD(T). On the 3 that burn ligands, the mean absolute error was 1.68 eV (2.7% of the mean size) in ωB97M-V, 1.68 (2.7%) in ωB97M(2) and 0.32 (2.1%) in CCSD(T) (on the 1 that gave a value). No scored case had Rh or Ir. The double hybrid ωB97M(2) can break down on Ni and Co complexes: it gives 4.0 eV for Ni(CO)4 → Ni + 4 CO, over twice CCSD(T)'s 1.9. No scored case had Co.", "enthalpy_at_25_°C_eV": {"ωB97M-V": -0.64, "ωB97M(2)": 2.61}}}, "doses": [{"dose": "CoH(PF3)4", "sum": "CoH(PF3)4(g) + Si* → CoSi(s) + 4 PF3(g) + 1/2 H2(g)", "steps": [{"step": "CoH(PF3)4(g) → CoH(PF3)4*", "rev-vdW-DF2": [-0.72, 0.0, 3.6, 3.6, 3.5], "r²SCAN+rVV10": [-0.84, 0.0, 3.6, 3.6, 3.5], "optB88-vdW": [-0.95, 0.0, 3.6, 3.6, 3.5], "RPBE": [0.58, 0.58, -7.4, -6.2, -5.3]}, {"step": "CoH(PF3)4* → Co(PF3)4* + H*", "note": "Its lowest proposed path had no saddle. Any further barrier is the height of a pose on that path over the lowest one.", "rev-vdW-DF2": [-0.1, 0.28, 10.2, 10.8, 11.2], "r²SCAN+rVV10": [-0.19, 0.32, 9.7, 10.4, 10.9], "optB88-vdW": [-0.12, 0.26, 10.4, 11.0, 11.4], "RPBE": [0.02, 0.27, 10.2, 10.8, 11.3], "log10_prefactor": 13.2}, {"step": "Co(PF3)4* → Co(PF3)3* + PF3*", "note": "Its top isn't a converged saddle, but is held where a learned potential's was.", "rev-vdW-DF2": [-2.46, 0.22, 8.8, 9.2, 9.5], "r²SCAN+rVV10": [-2.76, 0.1, 10.0, 10.2, 10.4], "optB88-vdW": [-2.27, 0.28, 8.1, 8.7, 9.0], "RPBE": [-1.92, 0.64, 4.3, 5.5, 6.3], "log10_prefactor": 11.1}, {"step": "Co(PF3)3* → Co(PF3)2* + PF3*", "note": "Its lowest proposed path had no saddle. Any further barrier is the height of a pose on that path over the lowest one.", "rev-vdW-DF2": [-1.13, 0.13, 11.2, 11.5, 11.6], "r²SCAN+rVV10": [0.28, 9.7, 10.2, 10.6], "optB88-vdW": [-1.08, 11.2, 11.4, 11.6], "RPBE": [-1.4, 0.0, 12.6, 12.6, 12.6], "log10_prefactor": 12.6}, {"step": "Co(PF3)2* → Co(PF3)* + PF3*", "note": "Its lowest proposed path had no saddle. Any further barrier is the height of a pose on that path over the lowest one.", "rev-vdW-DF2": [-0.04, 0.02, 12.1, 12.1, 12.1], "r²SCAN+rVV10": [0.04, 0.15, 10.6, 10.9, 11.1], "optB88-vdW": [-0.04, 0.0, 12.4, 12.4, 12.4], "RPBE": [-0.11, 0.0, 12.7, 12.6, 12.6], "log10_prefactor": 12.3}, {"step": "Co(PF3)* → Co* + PF3*", "rev-vdW-DF2": [0.03, 0.45, 8.0, 8.8, 9.4], "r²SCAN+rVV10": [0.13, 5.8, 7.0, 7.9], "optB88-vdW": [0.01, 0.42, 8.4, 9.1, 9.7], "RPBE": [-0.07, 0.28, 9.8, 10.3, 10.7], "bonds_at_the_saddle": "Co–P 3.86 Å", "log10_prefactor": 12.8}, {"step": "PF3* → PF3(g)", "times": "4", "rev-vdW-DF2": [1.85, 1.85, -2.2, 1.0, 3.3], "r²SCAN+rVV10": [2.22, 2.22, -6.1, -2.2, 0.5], "optB88-vdW": [1.84, 1.84, -2.1, 1.1, 3.3], "RPBE": [1.29, 1.29, 3.8, 6.0, 7.5], "log10_prefactor": 17.3}, {"step": "2 H* → H2*", "times": "1/2", "rev-vdW-DF2": [-0.21, 0.22, 11.6, 12.0, 12.3], "r²SCAN+rVV10": [-0.26, 0.16, 12.2, 12.5, 12.7], "optB88-vdW": [-0.2, 0.26, 11.1, 11.6, 11.9], "RPBE": [-0.21, 0.26, 11.1, 11.6, 11.9], "bonds_at_the_saddle": "H–H 1.97 Å", "log10_prefactor": 13.9}, {"step": "H2* → H2(g)", "times": "1/2", "rev-vdW-DF2": [8.5, 9.6, 10.3], "r²SCAN+rVV10": [0.83, 0.83, 6.6, 8.0, 9.0], "optB88-vdW": [0.59, 0.59, 9.2, 10.2, 10.8], "RPBE": [0.44, 0.44, 10.8, 11.5, 11.9], "log10_prefactor": 15.3}, {"step": "Co* → Co(s)", "note": "r²SCAN+rVV10's energy is left out, since the adatom's borrowed change with spin wouldn't cancel against the solid's own. That functional's simulation still uses it.", "reaction_energy_eV": {"rev-vdW-DF2": -1.12, "optB88-vdW": -1.08, "RPBE": -0.96}}, {"step": "Co(s) + Si* → CoSi(s)", "reaction_energy_eV": {"rev-vdW-DF2": -1.09, "r²SCAN+rVV10": -0.94, "optB88-vdW": -1.0, "RPBE": -1.05}}]}, {"dose": "SiH3Cl", "sum": "3/2 SiH3Cl(g) → 1/2 SiHCl3(g) + 2 H2(g) + Si*", "steps": [{"step": "SiH3Cl(g) → SiH3Cl*", "times": "3/2", "rev-vdW-DF2": [-1.57, 0.0, 5.0, 5.0, 4.9], "r²SCAN+rVV10": [-1.78, 0.0, 5.0, 5.0, 4.9], "optB88-vdW": [0.0, 5.0, 5.0, 4.9], "RPBE": [-0.74, 0.0, 5.0, 5.0, 4.9]}, {"step": "SiH3Cl* → SiH2Cl* + H*, with no saddle by assumption", "times": "3/2", "note": "Many starts of SiH3Cl* fell apart as they relaxed on the learned potential PET-MAD, so the simulation lets it split and rejoin with no saddle, beside any path that has one. DFT didn't test that.", "reaction_energy_eV": {"rev-vdW-DF2": -0.18, "r²SCAN+rVV10": -0.25, "optB88-vdW": -0.03, "RPBE": -0.08}}, {"step": "SiH2Cl* → SiHCl* + H*", "times": "3/2", "rev-vdW-DF2": [0.26, 0.26, 10.8, 11.3, 11.7], "r²SCAN+rVV10": [0.28, 0.28, 10.5, 11.1, 11.5], "optB88-vdW": [0.25, 0.25, 10.8, 11.4, 11.7], "RPBE": [0.22, 0.22, 11.2, 11.6, 12.0], "bonds_at_the_saddle": "Si–H 2.37 Å", "log10_prefactor": 13.6}, {"step": "SiHCl* → SiCl* + H*", "times": "3/2", "rev-vdW-DF2": [0.07, 0.26, 10.9, 11.3, 11.6], "r²SCAN+rVV10": [0.17, 0.22, 11.2, 11.6, 11.9], "optB88-vdW": [0.08, 0.28, 10.7, 11.2, 11.5], "RPBE": [0.1, 0.15, 12.0, 12.3, 12.5], "bonds_at_the_saddle": "Si–H 2.40 Å", "log10_prefactor": 13.6}, {"step": "SiCl* → Cl* + Si*", "rev-vdW-DF2": [0.03, 0.09, 11.6, 11.8, 11.9], "r²SCAN+rVV10": [-0.03, 0.1, 11.5, 11.7, 11.8], "optB88-vdW": [0.04, 0.09, 11.7, 11.8, 11.9], "RPBE": [-0.03, 0.09, 11.7, 11.8, 11.9], "bonds_at_the_saddle": "Si–Cl 3.07 Å", "log10_prefactor": 12.6}, {"step": "SiCl* + Cl* → SiCl2*", "times": "1/2", "rev-vdW-DF2": [0.06, 0.29, 9.2, 9.8, 10.2], "r²SCAN+rVV10": [-0.01, 0.22, 10.1, 10.5, 10.8], "optB88-vdW": [0.06, 0.28, 9.3, 9.9, 10.2], "RPBE": [0.01, 0.2, 10.2, 10.6, 10.9], "bonds_at_the_saddle": "Cl–Si 3.58 Å", "log10_prefactor": 12.4}, {"step": "SiCl2* + Cl* → SiCl3*", "times": "1/2", "rev-vdW-DF2": [-0.05, 0.07, 12.1, 12.2, 12.3], "r²SCAN+rVV10": [0.08, 0.17, 11.0, 11.3, 11.5], "optB88-vdW": [-0.19, 0.0, 13.0, 13.1, 13.1], "RPBE": [-0.22, 0.0, 13.0, 13.1, 13.1], "bonds_at_the_saddle": "Cl–Si 2.69 Å", "log10_prefactor": 12.8}, {"step": "SiCl3* + H* → SiHCl3*", "times": "1/2", "note": "In DFT further bonds parted beyond its top.", "rev-vdW-DF2": [7.7, 8.7, 9.3], "r²SCAN+rVV10": [0.49, 0.49, 7.4, 8.4, 9.2], "optB88-vdW": [0.45, 0.6, 6.5, 7.6, 8.4], "RPBE": [0.65, 0.68, 5.5, 6.8, 7.7], "bonds_at_the_saddle": "Si–H 2.49 Å", "log10_prefactor": 12.8}, {"step": "SiHCl3* → SiHCl3(g)", "times": "1/2", "rev-vdW-DF2": [4.6, 6.6, 8.0], "r²SCAN+rVV10": [1.27, 1.27, 3.8, 6.0, 7.5], "optB88-vdW": [1.19, 1.19, 4.6, 6.6, 8.0], "RPBE": [-0.01, 0.0, 13.0, 13.1, 13.1], "log10_prefactor": 17.1}, {"step": "2 H* → H2*", "times": "2", "values": "as above"}, {"step": "H2* → H2(g)", "times": "2", "values": "as above"}]}]}, "competing_reactions": {"fastest_steps_of_each_reactant_and_ligand": {"CoH(PF3)4*": [{"step": "CoH(PF3)4* → CoH(PF3)4(g)", "rev-vdW-DF2": [0.72, 0.72, 10.2, 11.4, 12.3], "r²SCAN+rVV10": [0.84, 0.84, 8.9, 10.4, 11.4], "optB88-vdW": [0.95, 0.95, 7.7, 9.4, 10.5], "RPBE": [-0.58, 0.0, 13.0, 13.1, 13.1], "log10_prefactor": 17.7}, {"step": "CoH(PF3)4* → Co(PF3)4* + H*", "values": "as above"}, {"step": "CoH(PF3)4* + H* → Co(PF3)4* + H2*", "rev-vdW-DF2": [-0.31, 0.33, 9.9, 10.6, 11.0], "r²SCAN+rVV10": [-0.45, 0.44, 8.8, 9.6, 10.3], "optB88-vdW": [-0.32, 0.33, 10.0, 10.6, 11.1], "RPBE": [-0.18, 0.11, 12.3, 12.5, 12.7], "bonds_at_the_saddle": "Co–H 2.03 Å, H–H 0.94 Å", "log10_prefactor": 13.5}], "SiH3Cl*": [{"step": "SiH3Cl* → SiH2Cl* + H*, with no saddle by assumption", "values": "as above"}, {"step": "SiH3Cl* → SiH2Cl* + H*", "rev-vdW-DF2": [-0.18, 0.35, 10.3, 10.8, 11.2], "r²SCAN+rVV10": [-0.25, 0.38, 9.9, 10.5, 11.0], "optB88-vdW": [-0.03, 0.37, 10.0, 10.6, 11.0], "RPBE": [-0.08, 0.35, 10.2, 10.8, 11.2], "bonds_at_the_saddle": "Si–H 2.68 Å", "log10_prefactor": 13.9}, {"step": "SiH3Cl* → SiH3* + Cl*", "rev-vdW-DF2": [-0.06, 0.4, 8.7, 9.4, 9.9], "r²SCAN+rVV10": [-0.15, 0.44, 8.2, 9.1, 9.6], "optB88-vdW": [0.04, 0.38, 8.8, 9.6, 10.0], "RPBE": [-0.04, 0.38, 8.8, 9.6, 10.1], "bonds_at_the_saddle": "Si–Cl 2.86 Å", "log10_prefactor": 12.9}, {"step": "SiH3Cl* → SiH3Cl(g)", "rev-vdW-DF2": [1.57, 1.57, 0.5, 3.3, 5.2], "r²SCAN+rVV10": [1.78, 1.78, -1.8, 1.4, 3.6], "optB88-vdW": [1.3, 3.9, 5.7], "RPBE": [0.74, 0.74, 9.3, 10.6, 11.4], "log10_prefactor": 17.0}], "PF3*": [{"step": "PF3* → PF2* + F*", "rev-vdW-DF2": [0.28, 0.8, 4.3, 5.8, 6.8], "r²SCAN+rVV10": [0.3, 0.9, 3.3, 4.9, 6.1], "optB88-vdW": [0.25, 0.81, 4.2, 5.7, 6.7], "RPBE": [0.31, 0.91, 3.2, 4.8, 6.0], "bonds_at_the_saddle": "F–P 2.08 Å", "log10_prefactor": 12.8}, {"step": "PF3* → PF3(g)", "values": "as above"}]}, "the_precursor_alone": {"about": "One dose and purge of the precursor on the clean face at 400 °C, in rev-vdW-DF2's simulation.", "gases_given_off_less_taken_up_per_nm2": {"SiF4(g)": 3.2, "CoH(PF3)4(g)": -1.4, "SiHF3(g)": 0.94, "H2(g)": 0.21, "PF3(g)": 0.16, "SiF2(g)": 0.025}, "left_on_each_nm2": {"P*": 5.3, "Co*": 0.12, "SiF3*": 0.074}, "one_of_its_routes": "13/2 CoSi(s) + CoH(PF3)4(g) → 13/4 Co2Si(s) + Co(s) + 9/4 SiF4(g) + SiHF3(g) + 4 P*", "steps": [{"step": "CoH(PF3)4(g) → CoH(PF3)4*", "values": "as above"}, {"step": "CoH(PF3)4* → Co(PF3)4* + H*", "values": "as above"}, {"step": "Co(PF3)4* → Co(PF3)3* + PF3*", "values": "as above"}, {"step": "Co(PF3)3* → Co(PF3)2* + PF3*", "values": "as above"}, {"step": "Co(PF3)2* → Co(PF3)* + PF3*", "values": "as above"}, {"step": "Co(PF3)* → Co* + PF3*", "values": "as above"}, {"step": "PF3* → PF2* + F*", "times": "4", "values": "as above"}, {"step": "PF2* → PF* + F*", "times": "4", "rev-vdW-DF2": [-0.38, 0.36, 9.6, 10.2, 10.7], "r²SCAN+rVV10": [-0.29, 0.58, 7.2, 8.3, 9.0], "optB88-vdW": [-0.45, 0.33, 10.0, 10.6, 11.0], "RPBE": [-0.38, 0.39, 9.3, 10.0, 10.5], "bonds_at_the_saddle": "F–P 1.79 Å", "log10_prefactor": 13.4}, {"step": "PF* → F* + P*", "times": "4", "rev-vdW-DF2": [-1.05, 0.22, 10.3, 10.7, 10.9], "r²SCAN+rVV10": [-1.24, 0.23, 10.2, 10.6, 10.9], "optB88-vdW": [-1.0, 0.31, 9.3, 9.9, 10.3], "RPBE": [-0.99, 0.31, 9.3, 9.9, 10.3], "bonds_at_the_saddle": "F–P 1.81 Å", "log10_prefactor": 12.6}, {"step": "Co* → Co(s)", "values": "as above"}, {"step": "2 CoSi(s) → Co2Si(s) + Si*", "times": "13/4", "reaction_energy_eV": {"rev-vdW-DF2": 0.94, "r²SCAN+rVV10": 0.9, "optB88-vdW": 0.84, "RPBE": 0.96}}, {"step": "Si* + F* → SiF*", "times": "13/4", "rev-vdW-DF2": [-0.09, 0.63, 6.1, 7.2, 8.0], "r²SCAN+rVV10": [-0.15, 0.86, 3.6, 5.2, 6.3], "optB88-vdW": [-0.06, 0.61, 6.3, 7.4, 8.2], "RPBE": [-0.08, 0.68, 5.5, 6.8, 7.7], "bonds_at_the_saddle": "F–Si 1.86 Å", "log10_prefactor": 12.8}, {"step": "SiF* + F* → SiF2*", "times": "13/4", "rev-vdW-DF2": [-0.56, 0.15, 10.8, 11.0, 11.2], "r²SCAN+rVV10": [-0.45, 0.19, 10.3, 10.7, 10.9], "optB88-vdW": [-0.65, 0.16, 10.7, 11.0, 11.2], "RPBE": [-0.63, 0.24, 9.8, 10.3, 10.6], "bonds_at_the_saddle": "Si–F 2.15 Å", "log10_prefactor": 12.4}, {"step": "SiF2* + F* → SiF3*", "times": "13/4", "rev-vdW-DF2": [-0.52, 10.5, 10.8, 11.0], "r²SCAN+rVV10": [-0.57, 0.13, 10.6, 10.9, 11.0], "optB88-vdW": [-0.56, 10.5, 10.8, 11.0], "RPBE": [-0.53, 0.27, 9.1, 9.6, 9.9], "bonds_at_the_saddle": "F–Si 2.22 Å", "log10_prefactor": 12.0}, {"step": "SiF3* + H* → SiHF3*", "rev-vdW-DF2": [0.02, 0.21, 11.1, 11.5, 11.7], "r²SCAN+rVV10": [-0.07, 0.16, 11.6, 11.9, 12.1], "optB88-vdW": [0.06, 0.27, 10.4, 10.9, 11.3], "RPBE": [0.04, 0.22, 10.9, 11.3, 11.6], "bonds_at_the_saddle": "Si–H 2.23 Å", "log10_prefactor": 13.3}, {"step": "SiHF3* → SiHF3(g)", "rev-vdW-DF2": [1.18, 1.18, 4.1, 6.2, 7.6], "r²SCAN+rVV10": [1.43, 1.43, 1.4, 3.9, 5.7], "optB88-vdW": [1.15, 1.15, 4.4, 6.4, 7.8], "RPBE": [0.6, 0.6, 10.2, 11.2, 11.9], "log10_prefactor": 16.5}, {"step": "SiF3* + F* → SiF4*", "times": "9/4", "note": "Its top is the highest of several saddles.", "rev-vdW-DF2": [0.64, -3.5, -0.7], "r²SCAN+rVV10": [0.64, 1.57, -4.3, -1.4, 0.6], "optB88-vdW": [0.64, 1.51, -3.6, -0.8, 1.1], "RPBE": [0.45, 1.61, -4.8, -1.8, 0.3], "bonds_at_the_saddle": "F–Si 2.25 Å", "log10_prefactor": 12.4}, {"step": "SiF4* → SiF4(g)", "times": "9/4", "rev-vdW-DF2": [0.23, 0.23, 12.8, 13.1, 13.1], "r²SCAN+rVV10": [0.33, 0.33, 11.9, 12.2, 12.5], "optB88-vdW": [0.31, 0.31, 12.0, 12.4, 12.6], "RPBE": [-0.11, 0.0, 13.0, 13.1, 13.1], "log10_prefactor": 15.1}]}, "by_thermodynamics": {"about": "Each reactant's most favourable overall reaction by itself or with the film, whatever its rate, among the calculated solids and this network's gases, by rev-vdW-DF2's free energy at 300 °C.", "CoH(PF3)4": {"reaction": "3 CoSi(s) + CoH(PF3)4(g) → 4 CoP(s) + 3 SiF4(g) + 1/2 H2(g)", "electronic energy, and free energy at 200, 300 and 400 °C with each gas at 1 bar, in eV": {"rev-vdW-DF2": [-9.28, -10.98, -11.29, -11.61], "r²SCAN+rVV10": [-9.38, -11.08, -11.4, -11.71], "optB88-vdW": [-9.64, -11.34, -11.66, -11.97], "RPBE": [-8.66, -10.36, -10.67, -10.99]}, "agreement": "The functionals agree on the sign at 300 °C, where they differ by up to 0.99 eV, or 9% of its mean size."}, "SiH3Cl": {"reaction": "3/4 CoSi(s) + SiH3Cl(g) → 3/4 CoSi2(s) + 1/4 SiCl4(g) + 3/2 H2(g)", "electronic energy, and free energy at 200, 300 and 400 °C with each gas at 1 bar, in eV": {"rev-vdW-DF2": [-0.33, -0.67, -0.73, -0.79], "r²SCAN+rVV10": [-0.36, -0.69, -0.75, -0.82], "optB88-vdW": [-0.27, -0.6, -0.72], "RPBE": [-0.12, -0.45, -0.51, -0.57]}}}, "decomposition_in_the_gas": {"method": "Single points in Gaussian bases in our DFT code, on PBE0-D3(BJ) structures, for the single steps that a search with the learned potential OrbMol-v2 found likeliest. Saddles have transition-state theory's rates, and bonds that break without one a ceiling, from rejoining at every collision. The rates are for 10 Pa of the vapour in 100 Pa of N2, and are forward ones alone, so less is lost where the products rejoin. Surfaces, chains and routes of several steps aren't counted, and can be far faster. Against 5 measured rates of silanes' and aluminium alkyls' eliminations at high pressure, the rates were off by a mean factor of 18.1 in ωB97M-V, 19.8 in PBE0-D3(BJ) and 86.0 in r²SCAN-D4. As free-energy barriers, in ωB97M-V, 8 differences between them of over 0.2 eV (0.68 on average) were 29% off, and 100% had the right sign. So ωB97M-V missed our pass mark (tenfold, with differences under 50% off and 85% right in sign). No transition metal's rate was checked, nor the slowing at low pressure. These rates aren't in the simulation.", "CoH(PF3)4": {"fastest_at_400_°C": "CoH(PF3)4 → CoH(PF3)3 + PF3", "log10 of a ceiling on the calculated channels' forward rate per second at 200, 300 and 400 °C": {"ωB97M-V": [-0.3, 3.3, 5.7], "PBE0-D3(BJ)": [-1.5, 2.3, 5.0], "r²SCAN-D4": [-3.6, 0.6, 3.5], "ωB97M(2)": [-6.0, -1.4, 1.8], "CCSD(T)": [-2.4, 1.6, 4.3]}}, "SiH3Cl": {"fastest_at_400_°C": "SiH3Cl → SiHCl + H2", "log10 of the calculated channels' forward rate per second at 200, 300 and 400 °C": {"ωB97M-V": [-16.1, -11.2, -7.7], "PBE0-D3(BJ)": [-14.9, -10.2, -6.9], "r²SCAN-D4": [-14.4, -9.8, -6.6], "ωB97M(2)": [-17.2, -12.1, -8.5], "CCSD(T)": [-16.5, -11.5, -8.0]}}}}, "simulated_growth": {"about": "Simulated every 25 °C. Growth is the metal's atoms a nm² in the last cycle, and counts from 0.15. It's unlimited, as in chemical vapour deposition, if it's over 30 or if a dose of the precursor by itself still deposits over a quarter as much after 200 to 1,900 s of it, on the shared steps, which lack any traps or routes that this cycle's add. That deposit may then still be changing, by tenfold or more. What one reactant deposits otherwise is named at about that share, and etching is a net loss of the metal. Such rates assume an endless supply of gas. Self-limited growth needn't be saturated, since the cycle may clear the residues that stop a reactant by itself. A window is where growth is self-limited, the metal's share of the deposit is within 9 at.% of the film's, the precursor doesn't go on depositing with its residues, and no foreign solid is named. One is named only if it's favoured at the end of every dose (in unlimited growth, of the precursor's), among the elements and the incomplete set of compounds, nearly all binary, that were calculated. The face also has to hold over one atom a nm² of each of its foreign elements, even if only in whole ligands, so a solid may be favoured within a window too. Of several, the one that gains most for each of its atoms is named, though another may be more stable. All four functionals put every checked deposition from a halide, a carbonyl or RuO4 too far uphill, by about half of its enthalpy's mean size, so a lack of growth, or etching, may be false even where they agree.", "doubt": "Any metal from the precursor by itself grows at this compound face's rates, though it would soon cover the face, so such growth may be false.", "rev-vdW-DF2": {"°C": [100, 150, 200, 250, 300, 350, 400], "Co in a cycle": [0, 0, 0, 0, 0, 0, 0], "Si in a cycle": [0, 0, 0, 0, 0, 0.0051, 0.008], "Co from the precursor alone": [0, 0, 0.0088, 0.016, 0, 0, 0], "still_changing_in_the_last_cycle": "500 to 650 °C", "at_400_°C_where_the_cycles_give_no_growth": {"left_on_each_nm2": {"Si*": 16, "P*": 6.2}, "most_limiting_step": "None was found within a few cycles, but making PF3* → PF3(g) ten times faster both ways helps later. Over the last 20 of 200 more cycles the mean growth is 0.0034 with that haste, and 0.0019 without. No other step was followed so long."}}, "r²SCAN+rVV10": {"°C": [100, 150, 200, 250, 300, 350, 400], "Co in a cycle": [0, 0, 0, 0, 0, 0, 0], "Si in a cycle": [0, 0, 0, 0, 0, 0, 0], "Co from the precursor alone": [0, 0, 0, 0, 0, 0, 0], "still_changing_in_the_last_cycle": "200 °C", "at_400_°C_where_the_cycles_give_no_growth": {"left_on_each_nm2": {"Si*": 16, "P*": 5.5}, "most_limiting_step": "The face is still slowly filling with P, of which the doses remove less than they bring."}}, "optB88-vdW": {"°C": [100, 150, 200, 250, 300, 350, 400], "Co in a cycle": [0.0071, 0.018, 0, 0.006, 0.0098, 0.015, 0.022], "Si in a cycle": [0, 0, 0.0069, 0.012, 0.02, 0.03, 0.044], "Co from the precursor alone": [0.0092, 0.027, 0.037, 0.02, 0.01, 0.015, 0.022], "the same if its residues can form solids": [0.007, 0.011, 0.021, 0, 0, 0.018, 0.051], "still_changing_in_the_last_cycle": "275 to 650 °C", "at_400_°C_where_the_cycles_give_no_growth": {"left_on_each_nm2": {"Si*": 16, "P*": 7.1}, "most_limiting_step": "CoH(PF3)4* → Co(PF3)4* + H*, in the dose and purge of CoH(PF3)4. Its barrier on the bare face is 0.26 eV. Made ten times faster both ways, it raises the growth a few cycles later from 0.021 to 0.14, the most of 22 tried that pile up no residue. Over the last 20 of 200 more cycles the mean growth is 0.027 with that haste, and 0.01 without."}}, "RPBE": {"°C": [100, 150, 200, 250, 300, 350, 400], "Co in a cycle": [0, 0, 0, 0, 0, 0, 0], "Si in a cycle": [0, 0, 0, 0, 0, 0, 0], "Co from the precursor alone": [0, 0, 0, 0, 0, 0, 0], "at_400_°C_where_the_cycles_give_no_growth": {"left_on_each_nm2": {"Si*": 15}, "most_limiting_step": "CoH(PF3)4* → Co(PF3)4* + H*, in the dose and purge of CoH(PF3)4. Its barrier on the bare face is 0.27 eV. Made ten times faster both ways, it raises the growth a few cycles later from 1.8e-06 to 1.6e-05, the most of 24 tried that pile up no residue. Over the last 20 of 200 more cycles the mean growth is 1.6e-05 with that haste, and 1.8e-06 without."}}, "rev-vdW-DF2, if every adsorbate crowds every other": {"50 to 100 °C": "no growth of CoSi", "125 to 575 °C": "no growth of CoSi, with solid SiP favoured", "600 to 650 °C": "no growth of CoSi, with solid SiP favoured; the precursor by itself deposits more if its residues can form Co2P"}, "rev-vdW-DF2, if a metal atom can join or leave the film with one halogen, as at a kink": {"50 to 100 °C": "no growth of CoSi, with solid CoP favoured", "125 °C": "no growth of CoSi", "150 to 525 °C": "no growth of CoSi, with solid SiP favoured", "550 to 650 °C": "no growth of CoSi, with solid SiP favoured; the precursor by itself deposits more if its residues can form Co2P"}}, "one_simulated_cycle": {"about": "Cycle 100 of rev-vdW-DF2's simulation at 400 °C, on each nm². Only the largest amounts are given.", "doses": [{"dose": "CoH(PF3)4", "gases_given_off_less_taken_up": {"PF3(g)": 0.014}, "left_after_its_purge": {"Si*": 16, "P*": 6.2}, "change_in_solids": {}}, {"dose": "SiH3Cl", "gases_given_off_less_taken_up": {"H2(g)": 0.012, "SiH3Cl(g)": -0.011, "HCl(g)": 0.01}, "left_after_its_purge": {"Si*": 16, "P*": 6.2}, "change_in_solids": {}}]}, "simulated_window_up_to_400_°C": {"rev-vdW-DF2": "none", "r²SCAN+rVV10": "none", "optB88-vdW": "none", "RPBE": "none", "agreement": "No functional has one.", "rev-vdW-DF2, if every adsorbate crowds every other": "none", "rev-vdW-DF2, if a metal atom can join or leave the film with one halogen, as at a kink": "none"}}